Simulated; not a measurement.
{"formula": "PbZn2(BO3)2", "space_group": "Pccn", "property": "elastic stiffness", "method": {"name": "r²SCAN, from the stresses under strains of about 1% with the atoms relaxed, at 0 K", "program": "dft", "known_error": "In our tests of r²SCAN on semiconductors and insulators without moments, the bulk modulus was typically 6% from the measured one (167 crystals), and the shear modulus 4%, mostly too high (57)."}, "notes": ["The constants are the independent ones, in Voigt's notation, with x along a and y in the plane of a and b.", "The first three moduli are a polycrystal's, as Hill's means of Reuss's and Voigt's bounds, and they give the sound speeds and the Debye temperature. The hydrostatic bulk modulus is a single crystal's, in the limit of zero pressure. The minimum conductivity is Cahill's estimate of what vibrations alone would carry in the same solid fully disordered, at high temperature, and isn't the crystal's.", "An elastically stable crystal can still have unstable vibrations.", "The values leave out spin–orbit coupling.", "The remaining notes are on the crystal's structure and ground state.", "The gap in r²SCAN is typically 20 to 30% too narrow, by our tests.", "With spin–orbit coupling a gap in r²SCAN is usually too narrow, so it needn't be nearer the real one than the gap without."], "caution": "Some of these results are doubtful; see the notes after them.", "values": {"bulk_modulus_GPa": 51.4, "shear_modulus_GPa": 22.3, "young_modulus_GPa": 58.5, "poisson_ratio": 0.31, "elastically_stable": true, "elastic_constants_GPa": {"C11": 159, "C12": 38.1, "C13": 26.5, "C22": 57.9, "C23": 28.3, "C33": 95.5, "C44": 7.9, "C55": 20.8, "C66": 31.5}, "density_g_per_cm3": 5.13, "hydrostatic_bulk_modulus_GPa": 47.4, "bulk_modulus_bounds_GPa": [47.4, 55.4], "shear_modulus_bounds_GPa": [18.0, 26.7], "universal_anisotropy_index": 2.6, "bulk_over_shear_modulus": 2.3, "young_moduli_along_x_y_z_GPa": [133, 43.5, 81.2], "linear_compressibilities_along_x_y_z_per_TPa": [2.2, 12.9, 6.05], "longitudinal_sound_speed_km_per_s": 3.98, "transverse_sound_speed_km_per_s": 2.09, "mean_sound_speed_km_per_s": 2.33, "debye_temperature_K": 292, "minimum_lattice_thermal_conductivity_W_per_m_K": 0.8}, "structure": {"cell": {"a": 4.967, "b": 11.18, "c": 10.616}, "sites": [["Pb", "4c", 0.25, 0.25, 0.0646], ["Zn", "8e", 0.1817, 0.0002, 0.3496], ["B", "8e", 0.1952, 0.603, 0.5841], ["O", "8e", 0.0781, 0.1262, 0.9125], ["O", "8e", 0.1557, 0.6236, 0.9776], ["O", "8e", 0.1813, 0.5541, 0.1882]], "relaxed_in": "r²SCAN", "starting_structure": "a measured one from the Crystallography Open Database"}, "ground_state": {"method": "r²SCAN", "program": "dft", "energy_above_hull_meV_per_atom": 4, "magnetic_order": "none"}, "notes_on_the_results": {"notes": ["The crystal is so anisotropic that its polycrystal's shear modulus, and what follows from that, is only a rough guide.", "The remaining notes are on the crystal's structure and ground state.", "The ground state's band edges weren't searched for again with spin–orbit coupling, so its gap with that may be too wide."]}, "run_times": {"this_property": ["r²SCAN relaxation in a fixed cell for the elastic constants, 7 runs (44 atoms, 32 k-points): from 38 s (4 steps) to 93 s (6 steps) on 16 vCPUs (Intel Xeon), summing to 7.7 min."]}}